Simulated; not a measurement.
{"formula": "YMn3Si2", "space_group": "P6/mmm", "property": "magnetic ground state among collinear orders", "method": {"name": "r²SCAN", "program": "dft", "known_error": "On metals of V to Ni other than oxides and halides in our tests, it told rightly whether a magnet has a net moment or is an antiferromagnet in 82 of 96, made strong magnets' net moments 14% too large on average, and gave moments to 13 of 22 that have no magnetic order. Its competing phases and elements may have used any of our builds. Put on one zero, their energies agreed within 0.13 meV per atom in nine of ten, but about one magnetic run in fifty ended in another state."}, "notes": ["The moments are spins alone, and a site's is that within a sphere whose radius is about 0.4 of its atom's shortest bond.", "Plain r²SCAN's moments in the antiferromagnetic metals that we tested were about right where the measured ones are large, but 1 to 2 μB too high where those are about 2 μB or less. Plain r²SCAN also gives moments, small or large, to many metals that have no magnetic order.", "r²SCAN's large moments on Mn made several metals' volumes over 5% too large in our tests."], "caution": "Some of these results are doubtful; see the notes after them.", "values": {"magnetic_order": "antiferromagnetic", "kind_of_order_is_decided_in_this_method": true, "net_moment_μB_per_formula_unit": 0.0, "site_moments_μB": {"Y": [0.07, -0.07], "Mn": [3.08, -3.08, 2.85, -2.85], "Si": [0.04, -0.04]}, "list_of_orders": [{"order": "the ground state's order (spins opposed in 2/3 of the Mn–Mn pairs at 2.67 Å, none at 3.73 Å, 2/3 at 4.59 Å and 1/3 at 4.62 Å)", "energy_meV_per_magnetic_atom": -57}, {"order": "spins opposed in 1/3 of the Mn–Mn pairs at 2.67 Å, none at 3.73 Å, 1/3 at 4.59 Å and 2/3 at 4.62 Å", "energy_meV_per_magnetic_atom": -1.5}, {"order": "parallel spins", "energy_meV_per_magnetic_atom": 0}, {"order": "spins opposed in 2/3 of the Mn–Mn pairs at 2.67 Å, none at 3.73 Å, 2/3 at 4.59 Å and 2/3 at 4.62 Å", "energy_meV_per_magnetic_atom": 27}]}, "structure": {"cell": {"a": 5.378, "c": 3.792}, "sites": [["Y", "1a", 0, 0, 0], ["Mn", "3g", 0.5, 0, 0.5], ["Si", "2c", "1/3", "2/3", 0]], "relaxed_in": "r²SCAN", "starting_structure": "a calculated one from the Alexandria database"}, "ground_state": {"method": "r²SCAN", "program": "dft", "energy_above_hull_meV_per_atom": 64}, "notes_on_the_results": {"notes": ["By their coarse meshes of k-points, the list's energies can be several meV off.", "Spins are opposed in 2/3 of the Mn–Mn pairs at 2.69 Å and in none at 3.79 Å. The spins form (110) layers 1.3 Å apart, two up and two down.", "This is the lowest state found from 14 collinear starts. The list's distances and energies, per Mn, are from rougher runs with fewer k-points, on the structure relaxed from parallel spins. With the two compared states relaxed and with the full k-points, this state lies 79 meV per Mn below parallel spins. The list leaves out further states, from +84 up.", "By our own fit to the orders' energies, the couplings compete. So a non-collinear order, which this search leaves out, is likely to be lower.", "In its magnetic order, a distortion strains the crystal by up to 0.8% and shifts atoms by up to 0.07 Å, which is averaged out in the structure that is given."]}}